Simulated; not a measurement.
{"material": "A free film of monoclinic (P2₁/c) Hf0.5Zr0.5O2 with (110) faces, 8 layers of cations thick, at its crystal's own lattice, with 1 × (O added as a peroxide) on each face of the cell", "series": ["A free film of monoclinic (P2₁/c) Hf0.5Zr0.5O2 with (110) faces, 8 layers of cations thick, at its crystal's own lattice, with both faces ended alike. What changes is the ending.", "A free film of a compound in the phase monoclinic (P2₁/c) with (110) faces, 8 layers of cations thick, at its crystal's own lattice, with 1 × (O added as a peroxide) on each face of the cell. What changes is the compound.", "A free film of Hf0.5Zr0.5O2 with faces that come from the fluorite cube's {110}, 8 layers of cations thick, at its crystal's own lattice, with 1 × (O added as a peroxide) on each face of the cell. What changes is the phase and its face.", "A free film of monoclinic (P2₁/c) Hf0.5Zr0.5O2 with (110) faces, 8 layers of cations thick, at its crystal's own lattice, with n × (O added as a peroxide) on each face of the cell. What changes is the number n."], "method": "Plane-wave PAW DFT in VASP 6.6.1, with static nuclei and a 600 eV cutoff, on a neutral periodic film of Zr8Hf8O34 with 14 Å of vacuum and a dipole correction. It was cut from the crystal's r²SCAN+rVV10 structure (indexed on a cell of 5.109, 5.208 and 5.269 Å at 90.0°, 99.2° and 90.0°), with a face of 5.269 × 7.295 Å at 96.4°. Hf and Zr fill alternate planes, which cross the film. Energies are on a 2×1 k-mesh that is shifted off Γ. Levels are on a 2×2 one with Γ, which can miss a band's edge, and so are HSE06's energies, as differences from r²SCAN+rVV10's. One-shot HSE06 is HSE06's energy and levels on r²SCAN+rVV10's orbitals, without self-consistency. There is no vibrational energy, substrate or electrode. The learned potential PET-MAD, with an electrostatic term of ours, relaxed 738 arrangements of a face on 1 cut of the crystal, with the inside held, and then 48 whole films. With its steps, r²SCAN+rVV10 relaxed 4 structures, and this is the lowest that keeps the phase. The others ended +0.04, +0.11 and +0.18 eV from it. No larger cell was searched, and no other phase unless the film fell into it. Every atom was free, with no symmetry. The other functionals' values are single points on that structure and on its crystal's. By our own marks, a film keeps its phase if at most a twentieth of its middle layers' bonds break, as few are new, and as vectors they lie within 0.42 Å of the crystal's on average. A bond that moves by over 1.2 Å counts as broken.", "known_errors": ["We have no measured energy for this sort of ending.", "The crystals' ionisation energies in HSE06, one-shot or self-consistent, against 9 from photoemission on oxides and GaN: 7% off on average (our mark is 10%), and 3 are too large in size; the changes between them are 71% off (mark 50%), and 24 of 27 go the right way. This missed our marks.", "A search with twice the effort, from another seed, found a lower form, by over 0.02 J/m², in 3 of 34 films with an ending or moved ions that keep their phase. The largest gain was 0.09 J/m², or 8% of their mean surface energy.", "The records give the forms so found, but a film with no such start may have missed as much.", "In PBEsol, Quantum ESPRESSO's energies for each area differ from VASP's by 1.1% on average, in 82 of our bare films.", "On average over the 306 of our bare Hf0.5Zr0.5O2 films that had both, one-shot HSE06 differs from self-consistent HSE06 by 0.2% in the energy for each area, +0.05 eV (+0.6%) in the ionisation energy and +0.13 eV (+2.4%) in the gap."], "thickness_at_the_crystal's_density_nm": 1.45, "r²SCAN+rVV10_phase": "Of the 78 bonds that its middle has as cut, it has broken 0, and it has made 0 new. As vectors they lie 0.11 Å from the crystal's. The coordination there is 6.7. So it keeps its phase.", "energies": {"about": "The film's energy over that of its crystal and the gases, for the area of its two faces, so it's their mean. The cell takes up 1 O2, as free molecules at 0 K.", "surface_energy_J_per_m2": {"r²SCAN+rVV10": 1.833, "r²SCAN": 1.657, "PBEsol": 1.489, "LDA": 1.552, "one-shot HSE06": 1.603, "HSE06": 1.596, "spread_as_percent_of_the_main_value": 19}, "the_compound's_usual_phase": "monoclinic (P2₁/c)", "the_film's_energy_over_that_phase's_crystal_and_the_gases_meV_per_cation": {"r²SCAN+rVV10": 546.7, "r²SCAN": 494.2, "PBEsol": 444.0, "LDA": 462.8, "one-shot HSE06": 477.8, "HSE06": 475.8}, "its_own_crystal's_part_of_that_meV_per_cation": {"r²SCAN+rVV10": 0.4, "r²SCAN": 0.3, "PBEsol": 0.1, "LDA": 0.3, "one-shot HSE06": 0.1, "HSE06": 0.1}, "coverage": "2.62 × (O added as a peroxide) per nm²", "energy_of_the_change_from_the_bare_film_eV": {"for": "each (O added as a peroxide)", "r²SCAN+rVV10": 0.069, "r²SCAN": 0.194, "PBEsol": 0.093, "LDA": -0.208, "one-shot HSE06": 0.381, "HSE06": 0.374, "methods_agree_on_the_sign": "no"}}, "r²SCAN+rVV10_stress": {"about": "The film's stress beyond its crystal's, as the mean of its two faces. It's positive where a face would shrink, and x is along the cell's first axis.", "surface_stress_N_per_m": {"xx": -1.4, "yy": 2.87, "xy": -1.88}}, "levels_eV": {"the_top's_vacuum_over_the_bottom's": {"r²SCAN+rVV10": -0.09, "r²SCAN": -0.09, "PBEsol": -0.08, "LDA": -0.07, "HSE06": -0.08}, "about_the_edges": "Against the vacuum beside each face. The film's own edges are its last filled and first empty levels, wherever in the film they lie. The crystal's edges are those of the bulk, placed by the mean potential at the middle layers' cations, so they leave out surface states and confinement.", "the_film's_own_edges": {"r²SCAN+rVV10": {"top": {"ionisation_energy": 6.22, "electron_affinity": 2.5}, "bottom": {"ionisation_energy": 6.31, "electron_affinity": 2.59}, "gap": 3.72}, "one-shot HSE06": {"top": {"ionisation_energy": 7.09, "electron_affinity": 1.97}, "bottom": {"ionisation_energy": 7.18, "electron_affinity": 2.06}, "gap": 5.11}, "HSE06": {"top": {"ionisation_energy": 7.05, "electron_affinity": 2.03}, "bottom": {"ionisation_energy": 7.12, "electron_affinity": 2.11}, "gap": 5.02}}, "the_crystal's_edges": {"r²SCAN+rVV10": {"top": {"ionisation_energy": 6.55, "electron_affinity": 2.22}, "bottom": {"ionisation_energy": 6.64, "electron_affinity": 2.32}, "gap": 4.32}, "one-shot HSE06": {"top": {"ionisation_energy": 7.28, "electron_affinity": 1.78}, "bottom": {"ionisation_energy": 7.37, "electron_affinity": 1.87}, "gap": 5.5}, "HSE06": {"top": {"ionisation_energy": 7.23, "electron_affinity": 1.82}, "bottom": {"ionisation_energy": 7.31, "electron_affinity": 1.9}, "gap": 5.41}}, "change_in_the_crystal's_ionisation_energy_from_the_bare_film_as_the_faces'_mean": {"r²SCAN+rVV10": 0.46, "one-shot HSE06": 0.47, "HSE06": 0.48, "methods_agree_on_the_sign": "yes"}, "a_triplet's_energy_over_this_state_in_r²SCAN+rVV10": "about 3.4. "}, "r²SCAN+rVV10_structure": {"about": "Coordinations are Hoppe's effective ones, with their weighted bond lengths. An anion's charge is Bader's, with its hydrogens'. A face's anions are those down to 1.2 Å under its outer layer of cations.", "space_group_within_0.05_A": "P1", "its_cut_leaves_two_like_faces": true, "the_crystal": {"coordination": 6.7, "bond_A": 2.134, "bader_charge_e": 2.66, "anions": ["4 O on 3 cations at 2.09 Å, -1.31 e", "4 O on 4 cations at 2.20 Å, -1.36 e"]}, "layers_of_cations_from_the_top": {"coordination": [5.7, 6.9, 6.7, 6.7, 6.7, 6.7, 6.9, 5.6], "bond_A": [2.097, 2.146, 2.127, 2.129, 2.129, 2.126, 2.15, 2.092], "bader_charge_e": [2.61, 2.66, 2.66, 2.66, 2.66, 2.66, 2.65, 2.61]}, "spacings_between_them_A": [1.242, 2.262, 1.445, 2.165, 1.445, 2.266, 1.234], "their_changes_from_the_crystal's_percent": [-17.9, 7.2, -4.4, 2.6, -4.5, 7.4, -18.4], "each_face's_anions_and_any_foreign_ones_inside": {"top": ["4 O on 3 cations at 2.12 Å, -1.30 e", "2 O of a peroxide on 2 cations at 2.21 Å, -0.69 e"], "bottom": ["4 O on 3 cations at 2.12 Å, -1.30 e", "2 O of a peroxide on 2 cations at 2.22 Å, -0.69 e"]}, "cell_A": [[5.269, 0.0, 0.0], [-0.817, 7.249, 0.0], [0.0, 0.0, 27.7]], "fractional_positions": {"O": "0.4439 0.4107 0.7482; 0.4687 0.6122 0.7407; 0.9669 0.5047 0.7297; 0.9168 0.9789 0.7294; 0.3839 0.0201 0.7159; 0.7954 0.2483 0.6764; 0.2898 0.3297 0.6612; 0.8816 0.7376 0.6589; 0.3797 0.7342 0.6562; 0.4676 0.0356 0.6046; 0.9732 0.0444 0.6044; 0.6164 0.4439 0.6015; 0.1255 0.5272 0.5789; 0.8285 0.7663 0.5526; 0.3427 0.8505 0.5310; 0.9804 0.2440 0.5266; 0.4818 0.2529 0.5249; 0.5527 0.5503 0.4749; 0.0541 0.5596 0.4731; 0.6968 0.9545 0.4702; 0.2115 0.0423 0.4479; 0.9159 0.2819 0.4210; 0.4247 0.3620 0.3993; 0.0614 0.7590 0.3957; 0.5672 0.7682 0.3953; 0.6544 0.0711 0.3440; 0.1535 0.0639 0.3416; 0.7518 0.4786 0.3392; 0.2478 0.5594 0.3233; 0.6509 0.7905 0.2844; 0.1213 0.8300 0.2714; 0.0724 0.2965 0.2711; 0.5724 0.1868 0.2585; 0.5977 0.3878 0.2518", "Hf": "0.1107 0.2471 0.7200; 0.6366 0.4904 0.6777; 0.1622 0.8037 0.5948; 0.7017 0.0168 0.5424; 0.2503 0.3183 0.4640; 0.7789 0.5298 0.4121; 0.3700 0.8304 0.3319; 0.8911 0.0402 0.2854", "Zr": "0.1441 0.7633 0.7158; 0.6664 0.9760 0.6684; 0.2546 0.2765 0.5880; 0.7842 0.4890 0.5361; 0.3318 0.7894 0.4581; 0.8731 0.0031 0.4057; 0.4019 0.3130 0.3224; 0.9296 0.5582 0.2797"}}, "run_times": ["a crystal's r²SCAN+rVV10 relaxation in VASP, with steps from PET-MAD, 2 runs (12 atoms): 255 to 263 s each on 16 vCPUs (AMD EPYC).", "a search of the faces with the learned potential PET-MAD, 5 runs (48 to 50 atoms): 251 to 356 s each on 16 vCPUs (AMD EPYC, Intel Xeon).", "a film's r²SCAN+rVV10 relaxation in VASP, with steps from PET-MAD, 5 runs (48 to 50 atoms): 281 to 647 s each on 16 vCPUs (AMD EPYC, Intel Xeon).", "relaxations with the learned potential PET-MAD, 2 runs (48 to 50 atoms): 29 s each on 8 vCPUs (AMD EPYC, Intel Xeon).", "a film's single points in VASP, in r²SCAN+rVV10, r²SCAN, PBEsol and the LDA, with Bader's charges by critic2, 2 runs (48 to 50 atoms): 576 to 765 s each on 16 vCPUs (AMD EPYC).", "a film's r²SCAN+rVV10 single point in VASP, as a triplet (50 atoms): 858 s on 16 vCPUs (Intel Xeon).", "a film's one-shot HSE06 single point in VASP, after one in r²SCAN+rVV10, 2 runs (48 to 50 atoms): 810 to 863 s each on 16 vCPUs (AMD EPYC).", "a film's HSE06 single point in VASP, after one in r²SCAN+rVV10, 2 runs (48 to 50 atoms): 4,425 to 5,384 s each on 32 vCPUs (AMD EPYC, Intel Xeon).", "a crystal's single points in VASP, in r²SCAN+rVV10, r²SCAN, PBEsol and the LDA, with Bader's charges by critic2 (12 atoms): 167 s on 8 vCPUs (AMD EPYC).", "a crystal's one-shot HSE06 single point in VASP, after one in r²SCAN+rVV10, 3 runs (12 atoms): 180 to 282 s each on 8 vCPUs (AMD EPYC).", "a crystal's HSE06 single point in VASP, after one in r²SCAN+rVV10, 3 runs (12 atoms): 856 to 929 s each on 32 vCPUs (AMD EPYC).", "a crystal's single points in VASP, in r²SCAN+rVV10, r²SCAN, PBEsol and the LDA, with Bader's charges by critic2, 2 runs (12 atoms): 261 to 322 s each on 16 vCPUs (AMD EPYC).", "a molecule's r²SCAN+rVV10 relaxation in VASP, with steps from PET-MAD, and its single points in the other functionals (2 atoms): 832 s on 16 vCPUs (AMD EPYC)."]}